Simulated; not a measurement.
{"formula": "Sr2Cu3O5", "space_group": "Cmmm", "property": "electric field gradients and quadrupole couplings", "method": {"name": "r²SCAN", "program": "dft", "known_error": "In our tests on 74 crystals, none a known magnet or with a U, 83 quadrupole couplings lay typically 10% from the measured ones, but small ones can be far off, and in four salts with nearly degenerate d orbitals Fe's Mössbauer splittings were mostly 1.6 to 3 times too large."}, "notes": ["The gradients are for atoms at rest. Vzz is the tensor's principal value of largest size. A coupling is the size of eQVzz/h, for the isotope's tabulated quadrupole moment Q (Stone, IAEA, INDC(NDS)-0833, 2021). A site's number counts its element's sites in the structure's order.", "The gradients are those of the magnetic state, whose order, uneven filling of the orbitals or slight distortion can give a site a gradient or an asymmetry that the structure's symmetry forbids. Where it makes a site's atoms differ, the largest is given. An NQR line leaves out the hyperfine field of that order, which would split it.", "The remaining notes are on the crystal's structure and ground state.", "r²SCAN can choose the wrong magnetic order, or give one to a crystal that really has none."], "caution": "Some of these results are doubtful; see the notes after them.", "structure": {"cell": {"a": 3.916, "b": 19.347, "c": 3.473}, "sites": [["Sr", "4i", 0, 0.1017, 0], ["Cu", "2c", 0.5, 0, 0.5], ["Cu", "4j", 0, 0.3009, 0.5], ["O", "2d", 0, 0, 0.5], ["O", "4j", 0, 0.203, 0.5], ["O", "4j", 0, 0.3998, 0.5]], "relaxed_in": "r²SCAN", "starting_structure": "a calculated one from the Materials Project"}, "values": {"sites": {"Sr": {"Vzz_1e21_V_per_m2": -5.25, "asymmetry": 0.02, "isotope": "87Sr", "quadrupole_coupling_size_MHz": 38.7, "highest_NQR_line_MHz": 6.46}, "Cu1": {"Vzz_1e21_V_per_m2": -0.5, "asymmetry": 0.93, "Vzz_axis": "along c", "isotope": "63Cu", "quadrupole_coupling_size_MHz": 2.64, "highest_NQR_line_MHz": 1.5}, "Cu2": {"Vzz_1e21_V_per_m2": 2.54, "asymmetry": 0.7, "Vzz_axis": "along a (towards a neighbouring O)", "isotope": "63Cu", "quadrupole_coupling_size_MHz": 13.5, "highest_NQR_line_MHz": 7.28}, "O1": {"Vzz_1e21_V_per_m2": 12.4, "asymmetry": 0.52, "isotope": "17O", "quadrupole_coupling_size_MHz": 7.7, "highest_NQR_line_MHz": 2.2}, "O2": {"Vzz_1e21_V_per_m2": 8.11, "asymmetry": 0.99, "isotope": "17O", "quadrupole_coupling_size_MHz": 5.02, "highest_NQR_line_MHz": 1.33}, "O3": {"Vzz_1e21_V_per_m2": 11.9, "asymmetry": 0.48, "isotope": "17O", "quadrupole_coupling_size_MHz": 7.35, "highest_NQR_line_MHz": 2.12}}}, "ground_state": {"method": "r²SCAN", "program": "dft", "energy_above_hull_meV_per_atom": 7, "magnetic_order": "antiferromagnetic"}, "notes_on_the_results": {"notes": ["By Löwdin's projections, Cu1's d orbitals hold 9.34 electrons, and dxy + dx²−y² − (dxz + dyz)/2 − dz² is −0.44, with z along the axis of Vzz; Cu2's d orbitals hold 9.33 electrons, and dxy + dx²−y² − (dxz + dyz)/2 − dz² is +0.21, with z along the axis of Vzz. These counts move charge from anions to cations, so they compare only between sites with like neighbours, and to about 0.03 electron. A positive imbalance makes Vzz more positive, but uneven p orbitals, which aren't counted, often outweigh it.", "Where the asymmetry is near 1, Vzz's sign and axis say little.", "The remaining notes are on the crystal's structure and ground state.", "Learned potentials relaxed some other structures of this formula and put them higher, and DFT didn't calculate them, so one may still be lower.", "Without a U, the gap in r²SCAN of a compound with moments on an open d shell can be several times too narrow."]}, "run_times": {"this_property": ["r²SCAN single point with electric field gradients (20 atoms, 147 k-points, spin-polarised): 28 s on 16 vCPUs (AMD EPYC).", "r²SCAN single point (20 atoms, 147 k-points, spin-polarised): 24 s on 16 vCPUs (AMD EPYC).", "Together these used 14 vCPU-minutes."]}}